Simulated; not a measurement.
{"formula": "PtSi", "space_group": "Pnma", "property": "a calculation that gave no result", "of": {"calculation": "a search for hops in a learned potential", "settings": {"ion": "Pt", "by": "vacancy"}}, "method": {"name": "a search for hops in a learned potential, for the crystal as relaxed in r²SCAN", "program": "UPET 0.3.1, and the DFT code"}, "structure": {"cell": {"a": 5.614, "b": 3.609, "c": 5.955}, "sites": [["Pt", "4c", 0.0065, 0.25, 0.194], ["Si", "4c", 0.3219, 0.25, 0.9176]], "relaxed_in": "r²SCAN", "starting_structure": "a measured one from the Crystallography Open Database"}, "ground_state": {"method": "r²SCAN", "program": "dft", "energy_above_hull_meV_per_atom": 0, "magnetic_order": "none"}, "notes_on_the_results": {"notes": ["No barrier is given for Pt by vacancies, since the lowest path that was found between Pt's own sites needs a hop of 2.93 Å, while Si's lie 2.42 Å from them, so that a cycle of jumps through those, which isn't tried, may be lower. So DFT had no sound path to calculate. The search ran in the learned potential PET-MAD, in a supercell of 64 atoms that repeats every 10.9 Å, with the crystal's lattice held. The vacancy and its saddles were then relaxed again in a cell of 256 atoms (16.4 Å), whose energies are given. In PET-MAD the perfect supercell is slightly unstable: relaxed from small random shifts, its atoms end up to 0.14 Å from their sites, and its energy falls by 1.3 meV per atom, or 0.09 eV in all. The hops are those of the distorted supercell, with one of each kind standing for the rest. Energies are counted from the vacancy's lowest form. The lowest hops are one of 2.93 Å, with its saddle at 1.63 eV; one of 2.89 Å in the ac plane, at 2.03 eV. Of 4 candidate hops, 2 were followed to a saddle. As the potential relaxes them, without DFT, the hops that it followed to a saddle cross the crystal along b at 1.63 eV, which fails a check and may be far off. That figure doesn't count as a value. Every barrier, place, length and energy here, but the perfect crystal's, comes from structures that the learned potential relaxed and DFT didn't. Within one search, any second potential only recalculates the energies, with no atom moved, and its figures aren't given here."]}, "run_times": {"this_calculation": ["The learned potential PET-MAD, relaxations and nudged elastic bands for a vacancy's hops (63 atoms, at least 2 paths, minima and saddles relaxed again with 255 atoms): 3.2 min on 16 vCPUs (Intel Xeon)."]}}